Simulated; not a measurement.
{"formula": "Sr2DyNbO6", "space_group": "P2_1/c", "property": "refractive index and optical absorption", "method": {"name": "r²SCAN by independent particles, moved to HSE06's gap, without excitons, local fields, phonons or spin–orbit coupling", "program": "our DFT code", "known_error": "We have no test with 4f electrons held in the core, and in our tests on 54 other crystals with direct gaps over 1.2 eV, it missed the refractive index measured below the gap by 3% on average."}, "notes": ["The 4f electrons of Dy are held in the core, so every transition from or to them is missing, and the real crystal can absorb light below these onsets.", "The onsets share the error of HSE06's gap. In our tests on 35 oxides of early transition metals to which it gave over 4 eV, HSE06's gap was always wider than the measured one, mostly an edge of absorption, by 1.0 eV on average.", "The remaining notes are on the crystal's structure and ground state.", "Dy is calculated as trivalent, with its 4f electrons held in the core, so their moment and levels are left out. Its PAW file is pslibrary's, regenerated with an added f projector that was set by agreement with VASP.", "The gap in r²SCAN is usually too narrow, but the 4f levels that are left out, above all Pr's and Tb's, can really lie inside a wide gap, and make the real one narrower still."], "values": {"refractive_index_at_long_wavelengths": 2.01, "electronic_permittivity": 4.04, "refractive_index_at_589_nm": 2.05, "refractive_index_at_589_nm_by_polarisation": {"nearly perpendicular to the ab plane": 2.05, "along b": 2.05, "at 9° from a": 2.06}, "birefringence_at_long_wavelengths": 0.01, "birefringence_at_589_nm": 0.011, "abbe_number": 32, "onset_of_direct_absorption_at_1_per_μm_eV": 5.06, "onset_above_band_gap_eV": 0.18, "onset_of_direct_absorption_at_10_per_μm_eV": 5.22, "direct_absorption_at_589_nm_per_μm": 0, "efficiency_of_an_ideal_solar_cell_0.5_μm_thick_by_direct_absorption_percent": 0.0}, "structure": {"cell": {"a": 5.805, "b": 5.886, "c": 10.067, "beta": 125.01}, "sites": [["Sr", "4e", 0.2582, 0.0375, 0.7496], ["Dy", "2a", 0, 0, 0], ["Nb", "2d", 0.5, 0, 0.5], ["O", "4e", 0.1839, 0.0243, 0.2654], ["O", "4e", 0.2673, 0.6966, 0.0415], ["O", "4e", 0.3511, 0.2251, 0.0451]], "relaxed_in": "r²SCAN", "starting_structure": "a calculated one from the Open Quantum Materials Database"}, "ground_state": {"method": "r²SCAN", "program": "our DFT code", "energy_above_hull_meV_per_atom": 0, "magnetic_order_without_4f_moments": "none"}, "notes_on_the_results": {"notes": ["Every transition is moved up by 1.05 eV, which makes the least direct gap 4.92 eV, as in HSE06. The band gap in HSE06 is 4.87 eV, and without phonons nothing is absorbed between the two.", "The transition across r²SCAN's least direct gap, at Γ, is forbidden or nearly so: its Kane energy 2|p|²/m is under 0.01 eV. The first transition at that point whose mean Kane energy is 1 eV or more lies 0.19 eV higher.", "The polarisations' onsets lie close together: their spread, from where one reaches 1 per μm to where all do, is 0.04 eV.", "Up to 12 eV, the mean ε₂, smoothed, has peaks of 6.8 at 6.3 eV and 5.6 at 9.4 eV."]}, "run_times": {"this_property": ["Our DFT code, HSE06 single point with band energies (20 atoms, 24 k-points, bands at 5 k-points): 65 s on 16 vCPUs (AMD EPYC).", "Our DFT code, r²SCAN single point with independent-particle optics, 2 runs (20 atoms, 75 k-points): 21 s (1 k-point for the optics, 75 empty bands) and 5.5 min (101 empty bands) on 4 vCPUs (AMD EPYC).", "Together these used 41 vCPU-minutes."]}}